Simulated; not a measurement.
{"formula": "ZnBe2S3", "space_group": "Fdd2", "property": "piezoelectric response", "method": {"name": "r²SCAN, from the Berry phases and stresses of strained cells, the Born charges and the vibrations at Γ, at 0 K", "program": "dft", "known_error": "In our tests of r²SCAN on three crystals like wurtzite, d₃₃ was 2 to 20% from the measured one, and a soft crystal's coefficients, or those whose electrons' and atoms' parts largely cancel, can be much further off."}, "notes": ["The coefficients are the independent ones of one domain, in Voigt's notation, with x along a and y in the plane of a and b. e is for a held strain, and d for a free crystal.", "The remaining notes are on the crystal's structure and ground state.", "The gap in r²SCAN is typically 20 to 30% too narrow, by our tests."], "caution": "Some of these results are doubtful; see the notes after them.", "values": {"largest_longitudinal_e_C_per_m2": 0.11, "largest_longitudinal_d_pC_per_N": 0.8, "largest_shear_d_pC_per_N": 1.3, "size_of_hydrostatic_d_pC_per_N": 0.0, "largest_longitudinal_g_mV_m_per_N": 11.0, "largest_thickness_coupling_k2_percent": 0.1, "largest_shear_thickness_coupling_k2_percent": 0.2, "largest_clamped_film_e31f_C_per_m2": 0.09, "largest_harvesting_figure_GPa": 0.1, "e_C_per_m2": {"e15": 0.1, "e24": -0.07, "e31": 0.09, "e32": -0.09, "e33": 0.01}, "d_pC_per_N": {"d15": 1.3, "d24": -1.0, "d31": 0.6, "d32": -0.7, "d33": 0.1}, "elastic_constants_GPa": {"C11": 174, "C12": 32.2, "C13": 65.2, "C22": 176, "C23": 65.0, "C33": 138, "C44": 71.2, "C55": 71.0, "C66": 38.5}}, "structure": {"cell": {"a": 7.148, "b": 21.424, "c": 10.031}, "sites": [["Zn", "16b", 0.0017, 0.1696, 0], ["Be", "8a", 0, 0, 0.0005], ["Be", "8a", 0, 0, 0.4999], ["Be", "16b", 0.0009, 0.1656, 0.4991], ["S", "16b", 0.0018, 0.2576, 0.1332], ["S", "16b", 0.0161, 0.4212, 0.6233], ["S", "16b", 0.0162, 0.0825, 0.6174]], "relaxed_in": "r²SCAN", "starting_structure": "a calculated one from the Alexandria database"}, "ground_state": {"method": "r²SCAN", "program": "dft", "energy_above_hull_meV_per_atom": 19, "magnetic_order": "none"}, "notes_on_the_results": {"notes": ["The longitudinal e is largest in size along (x, y, z) = (0.81, 0.00, 0.58), at +0.11 C/m². Of that, +0.77 comes from the electrons with the atoms held, and −0.66 from the atoms' shifts.", "A plate's most nearly longitudinal thickness vibration has a coupling k² of up to 0.1%, with the plate's normal along (x, y, z) = (0.81, 0.00, 0.59). Along it, the static permittivity with the cell held is 7.8, and the stiffness against stretching is 185 GPa. A shear thickness vibration's k² is up to 0.2%, with the normal along a. Its motion is along (x, y, z) = (0.00, 0.00, 1.00), with an e of 0.10 C/m² in size and a stiffness at zero field of 71.0 GPa. The static permittivity along that normal is 7.8.", "In a film that its substrate holds in the plane, the transverse coefficient e₃₁,f, which is the charge on its faces for a stretch in the plane, is up to 0.09 C/m² in size, with the film's normal along c. With that normal, e₃₁,f is −0.09 C/m² for a stretch along (x, y, z) = (0.00, 1.00, 0.00), against +0.08 for one across that. Of the −0.09, −0.67 comes from the electrons with the atoms held, and +0.58 from the atoms' shifts. The harvesting figure e₃₁,f²/ε is up to 0.1 GPa, with the normal along c, where the film's relative permittivity is 7.7.", "In size, the largest longitudinal d is 0.8 pC/N, along (x, y, z) = (0.81, 0.00, 0.59). The largest voltage coefficient g of a plate with electrodes on its faces, which is d over the free crystal's permittivity, both along its normal, is 11.0 mV m/N, along (x, y, z) = (0.81, 0.00, 0.59). The largest shear coefficient of any cut is 1.3 pC/N in size, with the field along a, and the shear in a plane that contains the field. The hydrostatic coefficient, which is the polarisation that an equal pressure on all sides gives, is 0.0 pC/N in size. For a field along the polar axis, in whichever sense gives the larger result, the least of the three principal strain coefficients is −0.6 pC/N. That is no further from zero than its error of 0.8 pC/N, so its sign isn't settled.", "The electrons' and the atoms' parts largely cancel, so e and the figures that follow from it are rough."]}, "run_times": {"this_property": ["r²SCAN DFPT Γ-point phonons, permittivity and Born charges with their ground state (24 atoms, 32 k-points, further k-points of its own for the field's response): 78 s on 16 vCPUs (AMD EPYC).", "r²SCAN single point with Berry-phase polarisation (24 atoms, 4×4×4 k-mesh): 61 s on 4 vCPUs (AMD EPYC).", "r²SCAN single point with Berry-phase polarisation, 6 runs (24 atoms, 4×4×4 k-mesh): 32 to 50 s each on 16 vCPUs (AMD EPYC), summing to 3.8 min.", "Together these used 85 vCPU-minutes."]}}